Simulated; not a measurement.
{"material": "amorphous SiO₂/largely crystalline HfO₂ with an oxide layer of 75% Ba and 25% Ag", "family": "dipole layers between amorphous silica and largely crystalline hafnia", "design": {"dopant": "Ba", "codopant": "Ag", "share": 25}, "added_cations_1e14_per_cm2": {"Ag": 1.81, "Ba": 5.44}, "method": "Learned potentials made this structure. NEP89 quenched the two films, and PET-MAD relaxed them, and then, with every mass set to 25 u, melted the middle of the stack at 5000 K, held it at 3200 K for 4.5 ps, cooled it to 1400 K in 9 ps and then to 100 K, and relaxed it. r²SCAN at 500 eV (PAW, Γ point, dipole correction) then relaxed it for up to 12 steps, towards 0.12 eV/Å. Atoms tagged 0 stayed where the potentials put them, and those tagged 2 moved as one body. The undoped stacks' and crystalline oxides' values were calculated beforehand in the DFT code, with the same PAW files. A threshold shift is the vacuum step of a blank, which is the same stack with a layer of HfO₂, less this stack's.", "check_against_measurements": "This method missed its check: for six elements, differences between mean shifts were 0.32 V off, where 0.25 was allowed and predicting no change gives 0.44. That supports a large change's direction, and not its size. The other quantities are unchecked. No measured shift was compared for Ag. No measured shift was compared for Ba.", "limits": "There is no silicon channel, gate metal or fixed charge, and the layer was put at the interface by hand. The potentials have no explicit long-range electrostatics. PET-MAD's energies favour large dipoles more than r²SCAN's do, so it probably exaggerates differences between layers. The slab's free faces can set its gap. The melt's height is fixed by an assumed volume for each oxide, which the added thickness mostly repeats.", "note": "This is one small glass. Its step scatters from glass to glass by 0.6 to 1.2 V, depending on the layer, so only the mean of many is a prediction. A state's shares are as the DFT code divides it among the atoms, and another division would give other shares.", "zero_of_the_shifts": "The blank only adds HfO₂ to HfO₂, which should shift nothing, yet its vacuum step lies 0.26 ± 0.05 V from that of the stack with no layer, for an unknown cause. So the zero of these shifts is unsure by about that much, and those from the blank were mostly more negative than the measured ones.", "threshold_shift_of_all_cells_V": {"mean": -1.365, "standard_error": 0.095, "cells": 126, "mean_from_the_stack_with_no_layer": -1.102}, "r2SCAN": {"vacuum_step_hafnia_less_silica_eV": 0.901, "slab_gap_eV": 2.127, "highest_filled_state_shares": {"O": 0.96, "Si": 0.0, "Hf": 0.04, "Ag": 0.0, "Ba": 0.0}, "lowest_empty_state_shares": {"O": 0.45, "Si": 0.08, "Hf": 0.01, "Ag": 0.43, "Ba": 0.04}, "threshold_shift_V": -2.494, "largest_force_left_eV_per_angstrom": 0.107, "dopants": {"Ag": {"effective_coordination_number": 2.98, "oxygen_bond_angstrom": 2.312, "share_of_its_oxygens_on_Si": 0.67, "share_of_its_oxygens_on_Hf": 0.33}, "Ba": {"effective_coordination_number": 5.36, "oxygen_bond_angstrom": 2.721, "share_of_its_oxygens_on_Si": 0.37, "share_of_its_oxygens_on_Hf": 0.67}}, "Si_O_Si_bridges": 45, "oxygens_on_one_Si": 6, "O_O_bonds": 0}, "structure_from_the_learned_potentials": {"cell_angstrom": [10.5, 10.5, 29.0], "elements": "O O O Si O Si O Si O O O Si Si O Si O Si O O Si O O O Si Si O O O Si Si O Si O Si O Si O Si O Si O O Si O Si O O O O Si O O O O O O O O O O Si O Si O Si O O O O O Si O O O O O Hf O Hf Hf Hf Hf O O O O Hf O O Hf O O Hf O O Hf O O Hf O O O Hf O O O O Hf O Hf Hf O O O Hf O Hf O Hf O Hf O O Hf O O O O O O O O O O Hf Hf O Hf O Hf O O Hf O Ag Ba Ba Ba O Ba Ba O O Ag Ba O O O O", "tags": "000101100101110000010110110111000110101010011011010010101100001101010001111121112211212122222212221121112121221222111212111222212112112122122112111111111111111", "positions_angstrom": [[5.747, 2.725, 7.415], [1.735, 3.892, 5.446], [0.318, 4.396, 7.593], [6.138, 3.246, 8.856], [6.294, 5.914, 7.275], [4.663, 4.633, 10.955], [1.689, 3.702, 9.58], [0.259, 4.372, 5.965], [9.318, 0.576, 5.184], [6.034, 4.121, 11.737], [5.131, 6.697, 5.179], [9.14, 0.098, 13.797], [0.869, 4.96, 9.002], [0.634, 2.814, 11.718], [8.843, 1.992, 5.845], [10.344, 5.91, 5.562], [7.461, 5.685, 8.377], [9.013, 8.357, 5.824], [1.593, 8.544, 7.548], [8.034, 7.728, 12.738], [6.5, 4.325, 5.224], [5.464, 8.663, 9.786], [9.493, 0.793, 12.323], [5.953, 2.95, 5.826], [1.667, 7.817, 8.958], [6.523, 7.782, 12.049], [3.918, 0.04, 8.411], [0.124, 10.226, 14.314], [10.364, 7.014, 10.962], [4.209, 8.924, 8.775], [9.634, 3.344, 5.355], [9.035, 6.769, 6.026], [1.346, 0.962, 8.217], [2.137, 2.92, 10.927], [2.65, 1.427, 10.922], [6.416, 5.857, 5.646], [0.397, 8.14, 9.879], [2.049, 9.017, 6.066], [6.491, 2.135, 10.005], [10.226, 0.905, 8.248], [7.028, 6.5, 9.703], [4.352, 7.884, 7.518], [3.193, 3.701, 6.174], [1.868, 6.229, 8.754], [5.953, 7.304, 10.622], [0.735, 9.336, 5.208], [2.943, 8.49, 9.714], [4.711, 6.258, 10.923], [9.304, 1.963, 7.414], [6.927, 2.732, 11.503], [8.743, 6.346, 7.599], [9.842, 10.011, 7.521], [10.308, 5.561, 10.119], [4.4, 3.028, 5.261], [8.343, 9.18, 13.449], [3.531, 5.275, 6.655], [4.878, 4.096, 9.428], [3.276, 3.989, 11.561], [7.236, 1.981, 5.51], [2.794, 10.474, 6.173], [9.833, 9.723, 5.921], [7.792, 6.409, 5.071], [9.764, 1.968, 11.269], [8.541, 3.06, 11.399], [3.943, 6.858, 6.281], [9.884, 1.242, 9.818], [7.516, 4.09, 8.694], [0.841, 6.99, 12.22], [2.828, 7.73, 5.468], [3.059, 2.506, 7.296], [2.815, 0.906, 7.526], [8.296, 6.529, 13.75], [4.233, 10.189, 19.142], [9.158, 2.828, 20.31], [9.104, 5.524, 18.836], [5.685, 9.719, 16.434], [0.443, 5.5, 23.499], [5.983, 2.289, 16.088], [5.709, 3.434, 17.85], [0.414, 1.868, 19.766], [2.194, 8.165, 22.394], [7.442, 5.501, 23.499], [9.617, 4.809, 15.846], [2.386, 9.732, 16.572], [7.443, 6.753, 21.915], [7.032, 10.382, 18.749], [9.192, 8.164, 22.397], [5.696, 2.346, 20.056], [7.44, 4.029, 22.111], [5.689, 2.913, 22.401], [0.441, 9.28, 22.111], [9.191, 4.353, 23.926], [7.444, 0.249, 23.505], [7.44, 1.502, 21.923], [8.746, 9.851, 16.773], [0.442, 0.248, 23.505], [5.697, 9.602, 23.926], [2.192, 4.351, 23.928], [10.373, 4.722, 17.621], [2.195, 2.817, 20.323], [7.445, 9.282, 22.108], [5.78, 7.793, 20.209], [7.545, 6.458, 19.712], [1.703, 5.615, 17.514], [5.687, 1.545, 23.877], [3.608, 9.952, 14.043], [2.19, 6.793, 23.866], [9.038, 9.161, 18.686], [5.692, 6.796, 23.869], [3.941, 5.501, 23.497], [3.156, 5.481, 16.124], [3.939, 4.028, 22.109], [9.19, 9.6, 23.929], [9.194, 1.543, 23.877], [3.886, 8.908, 15.706], [8.92, 7.987, 20.3], [5.646, 8.83, 18.521], [2.189, 1.541, 23.88], [7.198, 0.668, 16.547], [5.689, 4.355, 23.923], [3.746, 1.522, 19.759], [2.312, 4.138, 15.056], [7.427, 7.777, 18.155], [2.19, 2.91, 22.404], [0.442, 6.752, 21.913], [3.942, 6.753, 21.913], [2.194, 9.599, 23.924], [7.552, 2.337, 17.961], [9.194, 6.794, 23.871], [9.448, 0.408, 19.605], [2.327, 8.067, 20.262], [0.442, 1.501, 21.922], [3.887, 2.672, 18.122], [3.955, 7.906, 17.738], [9.19, 2.913, 22.402], [2.28, 9.105, 18.644], [3.939, 1.502, 21.921], [5.695, 8.165, 22.394], [6.195, 5.016, 19.078], [3.944, 0.248, 23.504], [3.947, 9.281, 22.11], [0.371, 8.607, 18.131], [7.651, 1.542, 19.8], [0.442, 4.028, 22.111], [4.732, 0.715, 10.839], [7.18, 4.22, 14.756], [2.035, 1.722, 16.217], [10.272, 8.104, 15.68], [8.241, 1.02, 14.779], [1.777, 9.691, 12.302], [3.536, 5.789, 19.709], [1.855, 0.556, 19.121], [8.919, 7.57, 11.368], [5.191, 0.615, 13.535], [0.396, 4.881, 13.584], [5.005, 4.862, 16.542], [0.369, 2.834, 17.996], [6.642, 1.776, 12.7], [3.145, 7.149, 15.079]]}, "structure_after_r2SCAN": {"cell_angstrom": [10.5, 10.5, 29.0], "elements": "O O O Si O Si O Si O O O Si Si O Si O Si O O Si O O O Si Si O O O Si Si O Si O Si O Si O Si O Si O O Si O Si O O O O Si O O O O O O O O O O Si O Si O Si O O O O O Si O O O O O Hf O Hf Hf Hf Hf O O O O Hf O O Hf O O Hf O O Hf O O Hf O O O Hf O O O O Hf O Hf Hf O O O Hf O Hf O Hf O Hf O O Hf O O O O O O O O O O Hf Hf O Hf O Hf O O Hf O Ag Ba Ba Ba O Ba Ba O O Ag Ba O O O O", "tags": "000101100101110000010110110111000110101010011011010010101100001101010001111121112211212122222212221121112121221222111212111222212112112122122112111111111111111", "positions_angstrom": [[5.747, 2.725, 7.415], [1.735, 3.892, 5.446], [0.318, 4.396, 7.593], [6.144, 3.229, 8.867], [6.294, 5.914, 7.275], [4.672, 4.575, 10.971], [1.774, 3.623, 9.512], [0.259, 4.372, 5.965], [9.318, 0.576, 5.184], [6.038, 4.025, 11.719], [5.131, 6.697, 5.179], [9.254, -0.154, 13.764], [0.947, 4.896, 8.991], [0.685, 2.683, 11.621], [8.843, 1.992, 5.845], [10.344, 5.91, 5.562], [7.461, 5.685, 8.377], [9.013, 8.357, 5.824], [1.593, 8.544, 7.548], [8.094, 7.477, 12.698], [6.5, 4.325, 5.224], [5.431, 8.632, 9.835], [9.563, 0.688, 12.348], [5.953, 2.95, 5.826], [1.668, 7.767, 8.939], [6.56, 7.661, 12.069], [3.918, 0.04, 8.411], [0.258, 10.036, 14.26], [10.397, 6.873, 10.97], [4.21, 8.928, 8.788], [9.634, 3.344, 5.355], [9.035, 6.769, 6.026], [1.346, 0.962, 8.217], [2.199, 2.819, 10.856], [2.768, 1.352, 10.814], [6.416, 5.857, 5.646], [0.398, 8.02, 9.874], [2.049, 9.017, 6.066], [6.491, 2.083, 9.968], [10.226, 0.905, 8.248], [6.979, 6.488, 9.677], [4.352, 7.884, 7.518], [3.193, 3.701, 6.174], [1.908, 6.189, 8.708], [5.93, 7.253, 10.65], [0.735, 9.336, 5.208], [2.93, 8.462, 9.693], [4.693, 6.203, 10.953], [9.304, 1.963, 7.414], [6.907, 2.625, 11.488], [8.743, 6.346, 7.599], [9.842, 10.011, 7.521], [10.406, 5.428, 10.131], [4.4, 3.028, 5.261], [8.541, 8.933, 13.311], [3.531, 5.275, 6.655], [4.879, 4.075, 9.426], [3.273, 3.921, 11.544], [7.236, 1.981, 5.51], [2.794, 10.474, 6.173], [9.833, 9.723, 5.921], [7.792, 6.409, 5.071], [9.778, 1.855, 11.281], [8.535, 2.916, 11.442], [3.943, 6.858, 6.281], [9.851, 1.156, 9.81], [7.516, 4.09, 8.694], [0.852, 6.918, 12.238], [2.828, 7.73, 5.468], [3.059, 2.506, 7.296], [2.815, 0.906, 7.526], [8.396, 6.292, 13.699], [4.158, 9.125, 18.832], [9.085, 1.754, 20.062], [9.036, 4.509, 18.559], [5.65, 8.747, 16.175], [0.376, 4.42, 23.25], [5.822, 1.266, 15.894], [5.636, 2.411, 17.715], [0.351, 0.83, 19.51], [2.127, 7.085, 22.146], [7.375, 4.421, 23.25], [9.776, 3.956, 15.605], [2.333, 8.759, 16.259], [7.376, 5.673, 21.667], [6.968, 9.349, 18.462], [9.125, 7.084, 22.149], [5.628, 1.264, 19.814], [7.373, 2.949, 21.863], [5.622, 1.833, 22.152], [0.374, 8.2, 21.863], [9.124, 3.273, 23.678], [7.376, -0.831, 23.256], [7.373, 0.422, 21.675], [8.695, 8.946, 16.466], [0.375, -0.832, 23.257], [5.63, 8.522, 23.678], [2.125, 3.271, 23.68], [10.443, 3.843, 17.42], [2.131, 1.734, 20.084], [7.378, 8.202, 21.859], [5.715, 6.747, 19.922], [7.484, 5.437, 19.476], [1.783, 4.709, 17.343], [5.62, 0.465, 23.629], [3.686, 9.282, 13.847], [2.123, 5.713, 23.618], [8.968, 8.1, 18.386], [5.625, 5.716, 23.62], [3.874, 4.421, 23.248], [3.293, 4.696, 15.993], [3.872, 2.948, 21.86], [9.123, 8.52, 23.681], [9.127, 0.463, 23.629], [3.876, 8.028, 15.382], [8.857, 6.969, 20.02], [5.584, 7.773, 18.226], [2.122, 0.461, 23.631], [7.144, -0.275, 16.397], [5.622, 3.275, 23.674], [3.669, 0.441, 19.534], [2.466, 3.353, 14.904], [7.364, 6.735, 17.87], [2.123, 1.83, 22.155], [0.375, 5.672, 21.665], [3.875, 5.673, 21.665], [2.128, 8.519, 23.676], [7.46, 1.337, 17.752], [9.127, 5.714, 23.622], [9.385, -0.643, 19.298], [2.272, 7.035, 19.961], [0.375, 0.421, 21.673], [3.809, 1.677, 17.952], [3.921, 6.844, 17.354], [9.123, 1.833, 22.154], [2.221, 8.056, 18.348], [3.872, 0.422, 21.673], [5.628, 7.085, 22.146], [6.14, 3.962, 18.938], [3.877, -0.832, 23.256], [3.88, 8.201, 21.862], [0.3, 7.586, 17.795], [7.6, 0.47, 19.588], [0.375, 2.948, 21.863], [4.796, 0.578, 11.183], [7.362, 3.352, 14.841], [2.057, 0.899, 16.032], [10.421, 7.623, 15.269], [8.263, 0.612, 14.774], [1.85, 9.529, 12.187], [3.492, 4.708, 19.511], [1.782, -0.496, 18.841], [8.902, 7.308, 11.282], [5.164, 0.342, 13.851], [0.744, 4.587, 13.569], [5.071, 3.915, 16.416], [0.35, 1.934, 17.803], [6.537, 1.622, 12.634], [3.169, 6.241, 14.731]]}, "run_times": ["melt and quench of 2 cells with the learned potential PET-MAD, 64 runs (159 atoms): 2,078 to 5,082 s each on 4 vCPUs (AMD EPYC, Intel Xeon).", "r²SCAN relaxation, 126 runs (159 atoms): 127 to 819 s each on 16 vCPUs (AMD EPYC, Intel Xeon).", "HSE06 single point, 4 runs (159 atoms): 568 to 1,014 s each on 16 vCPUs (AMD EPYC, Intel Xeon)."]}